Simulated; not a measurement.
{"formula": "Cu3Mo2O9", "space_group": "P-1", "property": "lattice thermal conductivity", "of": {"temperature_K": 600}, "method": {"name": "the phonons' Boltzmann equation with three-phonon, four-phonon and isotope scattering but none by spins, and wave-like tunnelling between branches, on forces from r²SCAN", "program": "The DFT code, phono3py 4.13 and FourPhonon 1.3, with our own scripts for the force constants", "known_error": "In our tests near 300 K, some in PBEsol, crystals that were too anharmonic for this method or had imaginary modes came out at 0.3 to 4 times the measured value."}, "notes": ["The crystal is taken as perfectly ordered, and any mixing of its elements on one kind of site, as in a solid solution, would usually lower the conductivity, and greatly if their masses differ widely.", "The forces are those of the antiferromagnetic state that was calculated, at 0 K. Heat that the spins carry is left out, and so is their scattering of phonons. That scattering would lower the lattice's part, above all where the spins are disordered. In our test at 300 K, MnF₂, MnO and MnTe, and NiO and Fe₂O₃ with a U, came out at 0.7 to 1.4 times their measured conductivities, but Cr₂O₃ at 3.4 times.", "An element's sites are numbered in the order in which the structure lists them.", "Wavevectors q are in the reciprocal axes of the conventional cell.", "The remaining notes are on the crystal's structure and ground state.", "r²SCAN can choose the wrong magnetic order, or give one to a crystal that really has none."], "caution": "Some of these results are doubtful; see the notes after them.", "structure": {"cell": {"a": 7.274, "b": 7.779, "c": 8.066, "alpha": 66.25, "beta": 89.92, "gamma": 66.55}, "sites": [["Cu", "2i", 0.0692, 0.1536, 0.4751], ["Cu", "2i", 0.1311, 0.7847, 0.9085], ["Cu", "2i", 0.2895, 0.905, 0.2689], ["Mo", "2i", 0.2042, 0.285, 0.8125], ["Mo", "2i", 0.4381, 0.3292, 0.2921], ["O", "2i", 0.0288, 0.0185, 0.3346], ["O", "2i", 0.1224, 0.5398, 0.7856], ["O", "2i", 0.0925, 0.2896, 0.6177], ["O", "2i", 0.1371, 0.127, 0.0226], ["O", "2i", 0.2565, 0.5941, 0.1626], ["O", "2i", 0.3073, 0.1704, 0.3592], ["O", "2i", 0.3885, 0.7598, 0.8407], ["O", "2i", 0.4232, 0.6969, 0.5133], ["O", "2i", 0.4686, 0.1777, 0.8273]], "relaxed_in": "r²SCAN", "starting_structure": "a calculated one from the Materials Project"}, "values": {"conductivity_W_per_m_K": null}, "ground_state": {"method": "r²SCAN", "program": "dft", "energy_above_hull_meV_per_atom": 2, "magnetic_order": "antiferromagnetic"}, "notes_on_the_results": {"notes": ["The conductivity isn't settled, since the calculation gives its phonons a mean width of 16.1% of their frequencies, counting none as over 100%, which is too wide for the method, whose limit is 8%. That width may be the method's error, since the crystal has stiff bonds, with phonons up to 975 cm⁻¹, and where such bonds swing, as in a molecular ion, this method can overstate four-phonon scattering. Without four-phonon scattering, whose calculated rates are unsure once they are so high, the mean width would be 6.6%. The fitted force constants give no imaginary phonon.", "The solution itself came to 0.95 W/(m K), as a mean over directions. That and the figures below may be far off, and count as no values. In our tests, crystals that were too anharmonic mostly came out at 0.4 to 0.9 times their measured conductivities, but CuI at 4 times. The force constants were fitted to the forces in 70 randomly displaced supercells, with Born charges found by perturbation theory with PBEsol+U, on the crystal as relaxed in that, with a U of 7 eV on Cu and 4.38 eV on Mo.", "By direction, the solution came to 1.02 W/(m K) along a, 0.60 along b and 1.04 along c, and its principal values are 0.60, 1.08 and 1.16. The lowest lies 3° from b.", "The heat capacity is 2.82 MJ/(m³ K). In displacements as large as classical thermal motion's, the cubic forces are 22% of the harmonic ones. The strongest bonds set that figure, which says little of a loosely held atom. Over all the modes, most of which carry little heat, the phonons' widths are on average 16.1% of their frequencies, and would be 6.6% without four-phonon scattering. Four-phonon collisions make 51% of the scattering of those that carry the heat.", "Half of the heat is carried by phonons below 84 cm⁻¹, and nine tenths below 370, in a spectrum that reaches 975 and whose widest gap runs from 605 to 729. Half is carried by free paths of over 0.46 nm, in modes that hold 3.1% of the heat capacity. Half is carried by phonons that are faster than 1.7 km/s, and half by those that live longer than 0.31 ps. These medians follow whichever modes still carry the heat, so more scattering can raise them.", "By frequency, in steps of 100 cm⁻¹ from zero, the shares of the heat are 53, 20, 13, 6, 2, 1, 0, 1 and 4%, with 2% above 900. By branch, counted from the lowest at each wavevector, the first 6 carry 15, 18, 10, 2, 2 and 1%, and the other 78 together 52%.", "These are the 8 modes with the largest shares of the heat on this mesh of 175 wavevectors, each with its number of equivalent wavevectors, its frequency, speed and lifetime, and their joint share: branch 2 at q = (1/7, 0, 0), ×2, 24 cm⁻¹, 3.2 km/s, 4.0 ps, 3.6%; branch 1 at q = (1/7, 0, 0), ×2, 13 cm⁻¹, 2.2 km/s, 6.7 ps, 2.8%; branch 2 at q = (1/7, 0, −1/5), ×2, 31 cm⁻¹, 3.2 km/s, 2.2 ps, 2.3%; branch 3 at q = (1/7, 1/5, 1/5), ×2, 36 cm⁻¹, 4.1 km/s, 1.1 ps, 2.0%; branch 3 at q = (1/7, 0, 0), ×2, 37 cm⁻¹, 4.6 km/s, 1.0 ps, 1.9%; branch 2 at q = (0, 0, 1/5), ×2, 26 cm⁻¹, 3.3 km/s, 1.4 ps, 1.6%; branch 2 at q = (1/7, 1/5, 0), ×2, 22 cm⁻¹, 2.6 km/s, 2.2 ps, 1.6%; branch 3 at q = (0, 1/5, 1/5), ×2, 33 cm⁻¹, 4.1 km/s, 0.83 ps, 1.6%. The modes nearest Γ also stand for the longer waves that the mesh misses, so their shares, and those of the lowest frequencies, depend on the mesh. The four-phonon rates are sampled at random, so the lifetime and share of a mode that is scattered mostly that way can be far off.", "It would be 32% higher without four-phonon scattering, the same with one isotope of each element, and the same by relaxation times, which treat every collision as resisting the flow. Tunnelling between modes gives 77% of it, or 0.73 W/(m K), which is left out of the shares of the heat above. Our own correction for the longest sound waves, which phono3py's mesh samples poorly, gives 3% of the conductivity. In grains of 100 nm, whose walls scatter every phonon, it is 0.94 W/(m K), or 99% as much. That includes 0.73 W/(m K) of tunnelling, which was calculated again with the walls' scattering added to the modes' widths. Of the heat in those grains, tunnelling aside, half is carried below 91 cm⁻¹ and nine tenths below 373, and the lowest three branches carry 42%. With tunnelling, the conductivity within such a grain is 1.01 W/(m K) along a, 0.60 along b and 1.04 along c. Tunnelling isn't calculated again for the mean values without four-phonon scattering and with one isotope of each element, but is held at 0.73 W/(m K).", "By the fitted force constants, the lowest optical mode at Γ is 46 cm⁻¹, with 53% of its kinetic energy on O (16% on O9 and 14% on O3) and 40% on Cu (22% on Cu1 and 15% on Cu3); and the lowest mode of the waves that double the cell, at q = (1/2, 1/2, 0), is 37 cm⁻¹, with 43% of its kinetic energy on Cu (21% on Cu2 and 13% on Cu1), 42% on O and 15% on Mo. Under 40 cm⁻¹ the fit can be off by tens of cm⁻¹, and can hide a weak instability. A mode can be low because its atoms are heavy, so these shares needn't show which atom is held most loosely.", "At 600 K its phonons are strongly damped. Heat then also shifts their frequencies, which is left out, and can change the value by a third or more. The widths and the four-phonon share may be too high, and the conductivity too low, since the crystal has stiff bonds, with phonons up to 975 cm⁻¹, and where such bonds swing, as in a molecular ion, this method can overstate four-phonon scattering.", "A separate calculation of its harmonic spectrum, by frozen waves, found no imaginary mode at its own wavevectors.", "The remaining notes are on the crystal's structure and ground state.", "Without a U, the gap in r²SCAN of a compound with moments on an open d shell can be several times too narrow."]}, "run_times": {"this_property": ["Drawing of randomly displaced supercells: 9 s on 4 vCPUs (Intel Xeon).", "r²SCAN single point, 74 runs (spin-polarised): from 83 s (168 atoms, 4 k-points) to 11 min (280 atoms, 2×2×2 k-mesh) on 16 vCPUs (AMD EPYC), summing to 3.8 h.", "PBEsol+U single point, 3 runs (56 atoms, spin-polarised): from 19 s (18 k-points) to 73 s (60 k-points) on 16 vCPUs (AMD EPYC), summing to 2.0 min.", "PBEsol+U search for the lowest filling of the orbitals (56 atoms, 4 k-points, spin-polarised, light settings): 2.7 min on 4 vCPUs (AMD EPYC).", "PBEsol+U relaxation (56 atoms, 18 k-points, spin-polarised, 7 steps): 63 s on 16 vCPUs (AMD EPYC).", "PBEsol+U single point with band energies, 3 runs (56 atoms, 60 k-points, spin-polarised): from 2.2 min (bands at 30 k-points) to 3.6 min (bands at 95 k-points) on 16 vCPUs (AMD EPYC), summing to 8.6 min.", "PBEsol+U DFPT permittivity and Born charges with their ground state (56 atoms, 24 k-points, 64-point k-mesh for the field's response in a reduced basis, spin-polarised): 41 min on 32 vCPUs (Intel Xeon).", "phono3py and FourPhonon, phonon Boltzmann transport with three-phonon scattering and randomly sampled four-phonon processes, after a fit of force constants to given forces (28 atoms, 175 three-phonon q-points): 23 min on 32 vCPUs (Intel Xeon).", "Together these used 99 vCPU-hours."]}}